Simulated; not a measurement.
{"formula": "Sb4Te3Se3", "space_group": "Cm", "property": "second-order optical susceptibility", "method": {"name": "r²SCAN perturbation theory to third order, for the electrons at low frequency with the ions held, on the structure from r²SCAN+rVV10", "program": "The DFT code, with our own scripts for the figures over directions", "known_error": "The error of these figures isn't known, since our tests against measurement counted no such run."}, "notes": ["The response has local fields but no excitons, and keeps r²SCAN's own gap, which is about 0.2 eV on its k-mesh, though a mesh can miss the band edges.", "The remaining notes are on the crystal's structure and ground state.", "Without spin–orbit coupling, a narrow gap in r²SCAN+rVV10 of a compound of Sb, Te, Hg or Tl can be too wide as well as too narrow.", "With spin–orbit coupling a gap in r²SCAN+rVV10 is usually too narrow, so it needn't be nearer the real one than the gap without."], "caution": "Some of these results are doubtful; see the notes after them.", "structure": {"cell": {"a": 20.249, "b": 4.159, "c": 7.199, "beta": 96.97}, "sites": [["Sb", "2a", 0, 0, 0], ["Sb", "2a", 0.18, 0, 0.3885], ["Sb", "2a", 0.4971, 0, 0.4998], ["Sb", "2a", 0.6774, 0, 0.8991], ["Te", "2a", 0.4119, 0, 0.807], ["Te", "2a", 0.7654, 0, 0.5897], ["Te", "2a", 0.9111, 0, 0.3008], ["Se", "2a", 0.0897, 0, 0.6987], ["Se", "2a", 0.253, 0, 0.088], ["Se", "2a", 0.5885, 0, 0.1969]], "relaxed_in": "r²SCAN+rVV10", "starting_structure": "a calculated one from the Materials Project"}, "values": {"powder_d_pm_per_V": null, "largest_d_with_pump_and_harmonic_polarised_alike_pm_per_V": null}, "ground_state": {"method": "r²SCAN+rVV10", "program": "dft", "energy_above_hull_meV_per_atom": 3, "magnetic_order": "none"}, "notes_on_the_results": {"notes": ["This run failed a check, so its figures are only in these notes, as calculated, and aren't given as values. In r²SCAN+rVV10 the gap is only 0.23 eV, under our limit of 0.3 eV, below which a response of third order may be far off. In r²SCAN+rVV10 the least direct gap is only 0.23 eV, under our limit of 0.7 eV, below which a response of third order depends strongly on the gap, and may not be converged.", "d = χ⁽²⁾/2 in pm/V, with x along a, y along b and z normal to both: d₃₂ = −2103, d₁₃ = −1830, d₃₃ = +1467, d₁₂ = −1350, d₁₁ = −654, d₃₁ = +311, and symmetry gives the rest.", "Kurtz and Perry's root mean square over orientations, as for a powder, is 2165 pm/V. With the pump and its harmonic polarised alike, d reaches 3307 pm/V, at θ = 32° from z and φ = 180° from x.", "The electrons' refractive index at low frequency is 4.314 for light polarised at θ = 84° from z and φ = 0° from x; 5.703 along c; 5.748 along b (x lies along a, and z is normal to a and b). Miller's ratio, the powder's d over the cube of the mean susceptibility of 27.1, is 0.109 pm/V. The run bounds its own numerical error at 2.74 pm/V in an entry of d.", "Spin–orbit coupling, which this response leaves out, closes the crystal's calculated gap, and if it closes the real one these values don't hold."]}, "run_times": {"this_property": ["r²SCAN DFPT Raman tensors and χ⁽²⁾ with their ground state (10 atoms, 36 k-points, 288-point k-mesh for the density and further k-points of its own for the field's response): 99 min on 16 vCPUs (AMD EPYC)."]}}